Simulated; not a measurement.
{"formula": "Sc2Mg2AgAu2Zn", "space_group": "P-4m2", "property": "Bader charges", "method": {"name": "r²SCAN, with Bader's analysis of the density", "program": "our DFT code", "known_error": "In our tests on over 100 crystals, our DFT code's and VASP's mean charges of an element differed by 0.01 e in the median, and by about 0.3 e at most, in perchlorates, where our DFT code's match a calculation with all the electrons."}, "notes": ["Sites are numbered by element in the order of the structure's list, and are given only where an element's atoms differ by 0.05 e or more.", "A Bader charge is not an oxidation state: in a salt it's usually smaller, and in an alloy it also counts how the atoms share the space.", "Our own script averages the atoms' charges, and gives any maximum of the density on a bond between two like atoms of a non-metal or metalloid to those atoms.", "Electrons between the atoms, as in an electride, count as an atom's unless the density has a maximum there.", "The values leave out spin–orbit coupling."], "structure": {"cell": {"a": 4.691, "c": 6.621}, "sites": [["Sc", "2g", 0, 0.5, 0.2543], ["Mg", "2g", 0, 0.5, 0.7493], ["Ag", "1a", 0, 0, 0], ["Au", "1b", 0.5, 0.5, 0], ["Au", "1d", 0, 0, 0.5], ["Zn", "1c", 0.5, 0.5, 0.5]], "relaxed_in": "r²SCAN", "starting_structure": "a calculated one from the Open Quantum Materials Database"}, "values": {"mean_charges_e": {"Sc": 1.58, "Mg": 1.57, "Ag": -1.15, "Au": -2.1, "Zn": -0.94}, "charges_of_unlike_sites_e": {"Au1": -2.04, "Au2": -2.16}, "mean_basin_volumes_Å3": {"Sc": 11.3, "Mg": 6.0, "Ag": 25.2, "Au": 31.6, "Zn": 22.6}}, "ground_state": {"method": "r²SCAN", "program": "our DFT code", "energy_above_hull_meV_per_atom": 3, "magnetic_order": "none"}, "run_times": {"this_property": ["Our DFT code, r²SCAN single point with Bader charges (8 atoms, 640 k-points): 31 s on 4 vCPUs (AMD EPYC)."]}}